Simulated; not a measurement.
{"formula": "BaGaSn", "space_group": "P3m1", "property": "orbital make-up of the electronic states", "method": {"name": "r²SCAN, with Löwdin's projections of the states", "program": "our DFT code", "known_error": "In our tests on 61 crystals, our DFT code and VASP agreed within 0.05 eV on a centre and 1 point on a share nine times in ten, but another choice of orbitals often changes a share by 10 to 60% of itself, and typically moves a centre by 0.1 eV, or by 0.3 for an early metal's d and 0.7 for a metal's p."}, "notes": ["Our DFT code projects the states on free atoms' orbitals, made orthogonal by Löwdin's method, and our own script averages over energy, so counts and shares are approximate.", "A shell's centre is the mean energy of the middle 80% of its filled states, over all its element's atoms, and its marks are the means around their 10% and 90% points. Its count includes its share of the bonds, so a formally empty shell has one too.", "Energies are from the Fermi level, and states are counted down to −17 eV. A shell may have gaps between its marks, so its centre is a mean and needn't be a level. Weight in a distant band can pull a mark far out, and the centre too.", "Densities of states are of both spins, and are converged to about 5%, except beside narrow peaks and in dips. Those at the Fermi level are averaged over about 0.1 eV, so beside a steep edge they take in its tail.", "The rest of the states lies in shells that aren't named, such as most elements' outer s, or in no orbital, as between the atoms. Most metals' empty p shells aren't projected on, so their neighbours' counts and shares take in part of that weight.", "The empty d shell of Ba is projected on for the shares, and not for the counts.", "The d shell of Ba is wide enough to take in part of the neighbours' states, so its weight at the Fermi level can be too high.", "These states are calculated without spin–orbit coupling, which would split Ba 5p and Sn 5p."], "caution": "The crystal's structure or ground state is in some doubt; see the notes after the results.", "structure": {"cell": {"a": 4.591, "c": 5.258}, "sites": [["Ba", "1a", 0, 0, 0], ["Ga", "1b", "1/3", "2/3", 0.4231], ["Sn", "1c", "2/3", "1/3", 0.5335]], "relaxed_in": "r²SCAN", "starting_structure": "a calculated one from the Alexandria database"}, "values": {"filled_shells": {"Ba 5p": {"electrons_per_atom": 6.0, "centre_eV": -13.94, "lower_mark_eV": -14.1, "upper_mark_eV": -13.6}, "Ga 4s": {"electrons_per_atom": 1.3, "centre_eV": -6.46, "lower_mark_eV": -9.0, "upper_mark_eV": -3.0}, "Ga 4p": {"electrons_per_atom": 2.6, "centre_eV": -2.58, "lower_mark_eV": -8.2, "upper_mark_eV": -0.5}, "Sn 5s": {"electrons_per_atom": 1.4, "centre_eV": -7.59, "lower_mark_eV": -9.1, "upper_mark_eV": -4.0}, "Sn 5p": {"electrons_per_atom": 3.2, "centre_eV": -2.45, "lower_mark_eV": -6.6, "upper_mark_eV": -0.9}}, "states_at_the_fermi_level_per_eV_per_atom": 0.43, "mean_states_per_eV_per_atom_in_ranges_from_the_fermi_level": {"−1.5 to 0 eV": 0.43, "−0.3 to 0 eV": 0.4, "0 to 0.3 eV": 0.49, "0 to 1.5 eV": 0.42}, "shares_at_the_fermi_level_percent": {"Ba 5d": 47, "Ga 4p": 22, "Sn 5p": 22, "Ga 4s": 3, "Sn 5s": 1, "the rest": 4}, "states_at_the_fermi_level_per_eV_per_atom_of_its_element": {"Ba 5d": 0.61, "Ga 4s": 0.044, "Ga 4p": 0.29, "Sn 5s": 0.014, "Sn 5p": 0.29}}, "ground_state": {"method": "r²SCAN", "program": "our DFT code", "energy_above_hull_meV_per_atom": 9, "magnetic_order": "none"}, "notes_on_the_results": {"notes": ["Within 1.5 eV of the Fermi level the density of states, per eV and atom and averaged over about 0.1 eV, is highest (1.22) at the lower end of that range. Within 1.5 eV of the Fermi level it is lowest (0.21) at −1.05 eV.", "The remaining notes are on the crystal's structure and ground state.", "The crystal lies 9 meV per atom above another structure of this formula, one built by analogy with a form of BaGaGe, in space group P6_3/mmc."]}, "run_times": {"this_property": ["Our DFT code, r²SCAN single point with density of states, 2 runs (3 atoms, 567 k-points, 3,757-point k-mesh for the density of states): 79 to 80 s each on 4 vCPUs (Intel Xeon).", "Of these, the runs added for the analysis of the shells (methods run: r²SCAN) used 5.3 vCPU-minutes.", "Of these, the runs added for the analysis of the Fermi level (methods run: r²SCAN) used 5.3 vCPU-minutes.", "A calculation may also rest on runs that weren't added for it."]}}